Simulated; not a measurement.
{"formula": "Ti2GeC", "space_group": "P6_3/mmc", "property": "electron–phonon coupling and superconductivity", "method": {"name": "Harmonic phonons and their coupling to the electrons by linear response in r²SCAN, without spin–orbit coupling, and then the isotropic Eliashberg equations, with an assumed μ* of 0.13, the conventional value (arXiv:cond-mat/9604124), which we take at the phonons' root mean square energy", "program": "dft", "known_error": "In our tests on 39 superconductors it gave 0.3 to 5.5 times the measured transition temperature, and typically 1.3 times, on 20 its λ was typically 1.5 times the value inferred from experiment, and a few metals that hardly superconduct, or don't, got transitions of up to 12 K."}, "notes": ["The mesh of phonons stands for a supercell 12 Å wide. The electrons' smearing of 0.4 eV, with which the phonons were calculated, can hide a weak charge-density wave. For the sums over the Fermi surface, the phonons and their coupling were interpolated onto a much denser mesh.", "A transition temperature of zero means that none was found down to 0.1 K.", "Our own script gets the gap at 0 K, which is Δ and not 2Δ, from the isotropic transition by Mitrović's fit, the coherence length from that gap, and the penetration depth from λ and the plasma energy, as means over directions for a crystal without defects."], "caution": "Some of these results are doubtful; see the notes after them.", "values": {"electron_phonon_coupling_lambda": 0.36, "lambda_by_the_element_that_moves": {"Ti": 0.16, "Ge": 0.16, "C": 0.04}, "three_lowest_branches_share_of_lambda_percent": 29, "most_strongly_coupled_share_of_the_zone_that_gives_half_of_lambda_percent": 41, "superconducting_temperature_K": 0.18, "superconducting_temperature_at_other_mu_star_K": {"0.10": 0.54, "0.16": 0}, "superconducting_temperature_anisotropic_K": 0.48, "superconducting_temperature_by_mcmillans_formula_K": 0.22, "superconducting_temperature_by_allen_and_dynes_formula_K": 0.22, "superconducting_gap_meV": 0.028, "london_penetration_depth_nm": 49, "coherence_length_nm": 2900, "sommerfeld_coefficient_with_phonon_enhancement_mJ_per_K2_per_mol_of_formula_units": 5.4, "states_of_both_spins_at_fermi_level_per_eV_per_atom": 0.42, "plasma_energy_eV": 4.7, "root_mean_square_fermi_speed_1e6_m_per_s": 0.51, "coupling_weighted_logarithmic_mean_phonon_energy_meV": 25, "coupling_weighted_root_mean_square_phonon_energy_meV": 36, "lambda_times_mean_square_phonon_energy_meV2": 470, "phonon_energy_below_which_half_of_lambda_lies_meV": 28, "highest_phonon_energy_meV": 82}, "measured": ["The measured Sommerfeld coefficient is 4.8 mJ/K² per mole of formula units, at low temperatures, from the heat capacity (quoted by Hadi et al., Journal of Scientific Research, 2014).", "A measured coefficient includes the enhancement of the electrons' mass by phonons and by spin fluctuations.", "Measured: Sommerfeld coefficient 1.2 mJ/(K²·mol of atoms) (MAX phase, low-temperature heat capacity).", "Measured: superconducting temperature 9.8 K (electrical resistance)."], "structure": {"cell": {"a": 3.084, "c": 12.912}, "sites": [["Ti", "4f", "1/3", "2/3", 0.5893], ["Ge", "2c", "1/3", "2/3", 0.25], ["C", "2a", 0, 0, 0]], "relaxed_in": "r²SCAN", "starting_structure": "a calculated one from the Materials Project"}, "ground_state": {"method": "r²SCAN", "program": "dft", "energy_above_hull_meV_per_atom": 0, "magnetic_order": "none"}, "notes_on_the_results": {"notes": ["The density of states is averaged over much less than 0.1 eV, and a mean over that range differs from it.", "The anisotropic transition temperature is from equations that let the gap vary over the Fermi surface, and follow the density of states away from the Fermi level. At a quarter of that temperature, the middle 90% of the states at the Fermi level have gaps of 0.020 to 0.103 meV, a spread of 152% of their mean. With a transition under 1 K, that spread is unsure, and isn't among the values.", "With an eighth of the points on the mesh for the Fermi surface, λ comes out within 1%, and the transition within 0.1 K. The full mesh's density of states is within 3% of the converged one. The phonons' own mesh wasn't refined. At q = (0, 0, 0.5) and q = (0.5, 0, 0.5) in the reciprocal axes of the cell that is given, where a distortion would double the primitive cell, the phonons are merely interpolated, so an instability there could be missed."]}, "run_times": {"this_property": ["r²SCAN single point, 2 runs (8 atoms): 5 s (128 k-points) and 5 s (1,024 k-points) on 4 vCPUs.", "r²SCAN relaxation (8 atoms, 432 k-points, 4 steps): 9 s on 4 vCPUs (Intel Xeon 6975P-C).", "r²SCAN DFPT electron–phonon coupling with its ground state, Boltzmann resistivity and Eliashberg equations (8 atoms, 432 k-points, 16-point q-mesh, 8,192-point fine k- and q-mesh): 9.3 min on 60 vCPUs (AMD EPYC).", "Together these used 9.3 vCPU-hours."]}}